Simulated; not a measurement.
{"formula": "MgFe2PdO6", "space_group": "R3", "property": "band gap and magnetic moments under pressure", "method": {"name": "r²SCAN+U (U = 2.5 eV on Fe), from cells of slightly less and more volume with the shape and atoms relaxed, at 0 K", "program": "dft", "known_error": "In our tests of r²SCAN on nine mostly stiff crystals without moments, the gap's dE/d ln V was on average 1.0 eV from the measured one and its dE/dP 7 meV per GPa, though a soft crystal's error per GPa can be many times that, and those tests say nothing of a magnet's slopes."}, "notes": ["The remaining notes are on the crystal's structure and ground state.", "In our tests on oxides, the gap in r²SCAN with a U missed measured ones by 0.5 eV on average, and was about as often too wide as too narrow.", "r²SCAN+U can choose the wrong magnetic order, or give one to a crystal that really has none."], "caution": "Some of these results are doubtful; see the notes after them.", "structure": {"cell": {"a": 5.089, "c": 13.796}, "sites": [["Mg", "3a", 0, 0, 0], ["Fe", "3a", 0, 0, 0.2067], ["Fe", "3a", 0, 0, 0.493], ["Pd", "3a", 0, 0, 0.6968], ["O", "9b", 0.03, 0.3561, 0.7712], ["O", "9b", 0.0375, 0.6759, 0.2694]], "relaxed_in": "r²SCAN+U (U = 2.5 eV on Fe)", "starting_structure": "a calculated one, made by putting other elements into a structure from the Materials Project or the Crystallography Open Database and relaxing it with the learned potential PET-OMat"}, "values": {"gap_slope_with_pressure_meV_per_GPa": 4.3, "gap_slope_with_log_volume_eV": -0.87, "least_direct_gap_slope_with_log_volume_eV": -0.79, "log_moment_slope_with_log_volume": 0.04, "hydrostatic_bulk_modulus_GPa": 200}, "ground_state": {"method": "r²SCAN+U", "program": "dft", "energy_above_hull_meV_per_atom": 34, "band_gap_eV": 1.63, "magnetic_order": "antiferromagnetic"}, "notes_on_the_results": {"notes": ["With 2% less and more volume (steps of 0.02 in ln V), and the shape and atoms relaxed, in the same magnetic order, the pressure changes by +4.18 and −3.83 GPa, which is a bulk modulus of 200 GPa. Each 1% of volume changes a by 0.30% and c by 0.39%.", "The r²SCAN+U gap changes by +16 meV when squeezed and by −19 meV when stretched, so dE/d ln V is −0.87 eV and dE/dP is 4.3 meV per GPa.", "The least direct gap changes by +14 meV when squeezed and by −18 meV when stretched, so its dE/d ln V is −0.79 eV and its dE/dP is 4.0 meV per GPa.", "The integral of the spin density's size, which is 0.97 μB per atom, changes by −0.09% when squeezed and by +0.09% when stretched, so d ln m/d ln V is 0.04.", "A slope of under 1 eV in the volume is within the method's error, so even its sign is unsure."]}, "run_times": {"this_property": ["r²SCAN+U relaxation in a fixed cell, 5 runs (20 atoms, 242 k-points, spin-polarised): from 20 s (1 step) to 42 s (5 steps) on 16 vCPUs (AMD EPYC), summing to 2.4 min.", "r²SCAN+U single point with band energies, 3 runs (20 atoms, 242 k-points, bands at 35 k-points, spin-polarised): 19 to 25 s each on 16 vCPUs (AMD EPYC), summing to 64 s.", "Together these used 55 vCPU-minutes."]}}